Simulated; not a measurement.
{"formula": "(NH4)2NaAlF6", "space_group": "Fm-3m", "property": "spin–orbit splittings at the band edges", "method": {"name": "r²SCAN with spin–orbit coupling", "program": "dft", "known_error": "In our tests on 11 semiconductors with no atom heavier than tellurium, r²SCAN's split-off energies were typically 5% under the measured ones (in Carrier and Wei, arXiv:cond-mat/0403409), while its gaps are usually too narrow, and its spin splittings have had only one test against measurement (Sakano et al., arXiv:1205.3005)."}, "notes": ["The bands, and so the gap, were made self-consistent with spin–orbit coupling, with no atom moved.", "The crystal has an inversion, which with time reversal keeps every level twofold, so no band's spins are split.", "The remaining notes are on the crystal's structure and ground state.", "The gap in r²SCAN is typically 20 to 30% too narrow, by our tests."], "structure": {"cell": {"a": 8.364}, "sites": [["Na", "4a", 0, 0, 0], ["Al", "4b", 0.5, 0.5, 0.5], ["N", "8c", 0.25, 0.25, 0.25], ["H", "32f", 0.3204, 0.3204, 0.3204], ["F", "24e", 0.2832, 0, 0]], "relaxed_in": "r²SCAN", "starting_structure": "a measured one from the Crystallography Open Database"}, "values": {"r²SCAN_gap_without_the_coupling_eV": 7.63, "r²SCAN_gap_with_the_coupling_eV": 7.62, "valence_top_at": "Γ", "conduction_bottom_at": "Γ", "valence_split_off_energy_eV": 0.032, "valence_spin_splitting_meV": 0, "valence_spin_splitting_coefficient_α_eV_Å": 0, "conduction_spin_splitting_meV": 0, "conduction_spin_splitting_coefficient_α_eV_Å": 0}, "ground_state": {"method": "r²SCAN", "program": "dft", "energy_above_hull_meV_per_atom": 0, "magnetic_order": "none"}, "notes_on_the_results": {"notes": ["Without the coupling, the valence edge at Γ is a threefold level. With it, the edge there is fourfold, counting spins, and a twofold level lies 32 meV lower, which is the split-off energy.", "Without the coupling, the conduction edge isn't a threefold level that lies clear of the other bands, so it gets no split-off energy."]}, "run_times": {"this_property": ["r²SCAN+SOC single point with band energies (18 atoms, 4×4×4 k-mesh, with a search for the band edges over many further k-points): 4 s on 16 vCPUs (AMD EPYC)."]}}